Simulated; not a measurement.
{"formula": "Ba3Ge6O9N4", "space_group": "P3", "property": "spin–orbit splittings at the band edges", "method": {"name": "r²SCAN with spin–orbit coupling", "program": "dft", "known_error": "In our tests on 11 semiconductors with no atom heavier than tellurium, r²SCAN's split-off energies were typically 5% under the measured ones (in Carrier and Wei, arXiv:cond-mat/0403409), while its gaps are usually too narrow, and its spin splittings have had only one test against measurement (Sakano et al., arXiv:1205.3005)."}, "notes": ["The bands, and so the gap, were made self-consistent with spin–orbit coupling, with no atom moved.", "Coordinates of k are in the reciprocal axes of the conventional cell.", "The remaining notes are on the crystal's structure and ground state.", "The gap in r²SCAN is typically 20 to 30% too narrow, by our tests."], "structure": {"cell": {"a": 7.54, "c": 6.974}, "sites": [["Ba", "1a", 0, 0, 0], ["Ba", "1b", "1/3", "2/3", 0.1364], ["Ba", "1c", "2/3", "1/3", 0.1728], ["Ge", "3d", 0.037, 0.7818, 0.4745], ["Ge", "3d", 0.4456, 0.0672, 0.6996], ["O", "3d", 0.0043, 0.3745, 0.9327], ["O", "3d", 0.1165, 0.42, 0.5178], ["O", "3d", 0.2935, 0.2886, 0.2378], ["N", "1a", 0, 0, 0.5334], ["N", "3d", 0.4197, 0.2936, 0.6432]], "relaxed_in": "r²SCAN", "starting_structure": "a guess, made by putting other elements into another crystal's structure, and relaxing or resizing it with learned potentials"}, "values": {"r²SCAN_gap_without_the_coupling_eV": 3.73, "r²SCAN_gap_with_the_coupling_eV": 3.73, "valence_top_at": "near k = (0.38, 0.25, 0.25)", "conduction_bottom_at": "Γ", "valence_spin_splitting_meV": 3, "conduction_spin_splitting_meV": 0, "conduction_spin_splitting_coefficient_α_eV_Å": "under 0.05"}, "ground_state": {"method": "r²SCAN", "program": "dft", "energy_above_hull_meV_per_atom": 1, "magnetic_order": "none"}, "notes_on_the_results": {"notes": ["Without the coupling, neither edge is a threefold level that lies clear of the other bands, so no split-off energy is given.", "Spins at the valence edge: the band's two branches lie 3.2 meV apart. The edge is a valley away from the k-points at which time reversal makes them meet, so it has no linear coefficient.", "Spins at the conduction edge: the band's two branches lie within 1 meV of each other. Near Γ they have no splitting that is linear in k, or one with a coefficient under 0.05 eV Å. The fit gives about 0.005, which is too small to be resolved here."]}, "run_times": {"this_property": ["r²SCAN+SOC single point with band energies (22 atoms, 36 k-points, with a search for the band edges over many further k-points): 72 s on 16 vCPUs (AMD EPYC)."]}}